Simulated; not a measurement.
{"formula": "FeIr2Pd", "space_group": "R3m", "property": "band gap", "method": {"name": "HSE06, without phonons or spin–orbit coupling", "program": "dft", "known_error": "In our tests HSE06 closed several narrow gaps, of up to 0.3 eV, and an optical one of 0.75 eV. A zero can also be false where the real crystal has a lower symmetry."}, "notes": ["The remaining notes are on the crystal's structure and ground state.", "r²SCAN puts the magnetic metals Cr, Fe and Co too low in energy beside many of their compounds, so one that has been made can seem unstable, most of all where that element is among its competing phases.", "r²SCAN can give a metal moments that are too large, or that the real one lacks, and can choose the wrong order."], "caution": "The crystal's structure or ground state is in some doubt; see the notes after the results.", "values": {"band_gap_eV": 0.0}, "structure": {"cell": {"a": 2.716, "c": 26.103}, "sites": [["Fe", "3a", 0, 0, 0], ["Ir", "3a", 0, 0, 0.255], ["Ir", "3a", 0, 0, 0.4117], ["Pd", "3a", 0, 0, 0.8334]], "relaxed_in": "r²SCAN", "starting_structure": "a calculated one from the Alexandria database"}, "ground_state": {"method": "r²SCAN", "program": "dft", "energy_above_hull_meV_per_atom": 119, "band_gap_eV": 0.0, "band_gap_with_spin_orbit_eV": 0.0, "magnetic_order": "antiferromagnetic"}, "notes_on_the_results": {"notes": ["The remaining notes are on the crystal's structure and ground state.", "In its magnetic order, a distortion shifts atoms by up to 0.04 Å, which is averaged out in the structure that is given."]}, "run_times": {"this_property": ["HSE06 single point with band energies (16 atoms, 80 k-points, bands at 9 k-points, spin-polarised): 5.2 min on 16 vCPUs (Intel Xeon).", "HSE06 single point (16 atoms, 80 k-points, spin-polarised): 2.9 min on 16 vCPUs (Intel Xeon).", "Together these used 2.2 vCPU-hours."]}}